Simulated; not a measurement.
{"material": "amorphous Zn₇₁Si₂₉ oxide", "family": "amorphous oxide semiconductors", "design": {"base": "Zn", "second": "Si", "second_percent": 29, "third": null, "third_percent": 0, "fourth": null, "fourth_percent": 0}, "nominal_atomic_percent": {"O": 56.33, "Si": 12.66, "Zn": 31.0}, "method": "One cell of this glass, which learned potentials quenched from the melt and DFT then relaxed. One cell's values scatter about the glass's. Springs kept the hot anions from pairing. So fast a quench leaves more disorder than a real glass has, and the composition may really crystallise or unmix. VASP then calculated the cells in r²SCAN+rVV10 at one k-point, without spin. A cell counts as relaxed if no force is over 0.15 eV/Å. A learned potential proposes how the ions follow a strain or a field, and directions in which it slides are pinned. That can leave one cell's modulus a fifth too high. The moduli are Voigt's averages, an upper bound. Neighbours are counted within 1.32 times the cation's usual distance to its three nearest anions, and their means are over the cations. The mean bond length averages each kind of bond's median. The formation energy is from the elements' crystals and molecules, whose runs had their own cutoff and k-meshes, with no correction. The electrons' responses are plain r²SCAN's. The spectrum is of independent electrons on a finer mesh, with the empty bands raised by HSE06's shift. Tauc's line is fitted where α is 30,000 to 200,000 per cm, and no gap is given where it ends well below the cells' lowest transitions. The index is at 633 nm, from ε∞ in a finite field, with that spectrum's dispersion.", "check_against_measurements": {"summary": "Against measurements on dense films and bulk glasses of oxides and oxynitrides, this method's mean error, and its root-mean-square error in a change, were: density 1% low and 5% (45 cases); Young's modulus 18% low and 21% (29 cases); index 1% high and 3% (34 cases); dielectric constant κ 3% low and 37% (76 cases); Tauc gap 13% low and 23% (31 cases, and 1 with no value). Over amorphous materials of all sorts, they were 1% high and 2% for 50 bond lengths, and 1% high and 13% for 53 coordination numbers. No formation energy or thermal conductivity was compared.", "properties": {"density": {"bar": "met", "least_change_taken_as_resolved": "12%"}, "Young's modulus": {"bar": "missed, with an error in a change of 21% (23% among films), against a bar of 11% and 64% for predicting no change", "least_change_taken_as_resolved": "26%"}, "refractive index": {"bar": "missed, with an error in a change of 4.1% among films, against a bar of 3.5% and 19% for predicting no change", "least_change_taken_as_resolved": "7%"}, "dielectric constant κ": {"bar": "missed, with an error in a change of 37% (45% among films), against a bar of 15% and 90% for predicting no change", "least_change_taken_as_resolved": "57%"}, "mean bond length": {"bar": "missed, with an error in a change of 2.7% among films, against a bar of 2% and 22% for predicting no change", "least_change_taken_as_resolved": "4%"}, "mean coordination number": {"bar": "missed, with an error in a change of 13% (15% among films), against a bar of 10% and 69% for predicting no change", "least_change_taken_as_resolved": "17%"}}}, "atoms_in_the_cell": {"O": 57, "Si": 13, "Zn": 31}, "density_g_per_cm3": 4.531, "youngs_modulus_gpa": 91.737, "mean_coordination": 4.205, "mean_bond_length_angstrom": 1.896, "formation_energy_ev_per_atom": -2.115, "bulk_modulus_gpa": 71.916, "shear_modulus_gpa": 35.629, "failures": [], "structure_from_the_learned_potential": {"cubic_cell_side_angstrom": 10.686, "positions_angstrom": {"O": [[4.857, 5.883, 0.079], [8.372, 7.088, 2.631], [1.768, 6.711, 10.179], [4.174, 1.529, 8.332], [7.794, 2.554, 4.536], [7.511, 6.809, 0.222], [10.334, 8.105, 9.961], [7.887, 8.062, 5.323], [3.754, 2.226, 0.175], [3.714, 9.597, 7.511], [7.971, 5.517, 5.403], [6.792, 3.279, 6.841], [5.744, 1.103, 5.684], [0.833, 4.486, 8.185], [6.117, 8.126, 2.018], [3.024, 8.34, 4.879], [3.85, 6.927, 8.613], [2.86, 1.031, 4.726], [4.318, 4.084, 5.715], [10.218, 5.61, 0.376], [6.118, 2.66, 9.771], [1.863, 2.711, 2.837], [8.127, 9.359, 0.985], [0.265, 0.977, 4.1], [4.905, 2.555, 3.014], [1.092, 1.776, 7.593], [10.246, 0.058, 1.246], [8.526, 1.414, 9.603], [7.784, 1.253, 1.687], [4.693, 9.385, 0.035], [6.169, 5.775, 8.376], [4.789, 10.244, 2.576], [1.73, 9.843, 9.48], [4.081, 4.166, 8.95], [3.524, 7.964, 1.994], [0.428, 8.985, 3.876], [10.03, 10.248, 8.583], [10.286, 6.846, 5.429], [8.05, 0.994, 6.766], [10.13, 4.928, 3.369], [5.369, 5.795, 3.139], [1.756, 3.696, 5.831], [0.55, 2.581, 10.554], [0.945, 8.103, 7.638], [2.574, 6.157, 6.474], [9.957, 3.105, 6.439], [6.765, 9.52, 7.812], [7.429, 4.046, 1.686], [9.903, 10.079, 5.882], [2.63, 4.754, 1.537], [8.538, 4.155, 9.562], [2.734, 5.338, 4.051], [5.49, 6.901, 5.918], [8.523, 6.994, 7.615], [0.568, 7.592, 1.719], [2.22, 0.156, 2.421], [8.821, 10.255, 3.423]], "Si": [[10.189, 10.239, 4.317], [0.425, 9.044, 8.851], [4.743, 5.667, 9.171], [1.755, 1.286, 3.529], [7.61, 7.885, 1.409], [7.105, 2.001, 5.895], [4.772, 8.949, 1.561], [2.879, 4.842, 5.603], [0.761, 3.311, 7.062], [8.774, 6.835, 6.015], [8.729, 10.646, 1.823], [4.549, 2.642, 9.472], [0.353, 6.986, 0.232]], "Zn": [[6.71, 6.786, 4.208], [10.382, 0.966, 10.176], [4.202, 1.172, 1.713], [7.958, 9.771, 6.155], [1.185, 8.014, 5.681], [6.543, 7.614, 7.444], [7.681, 2.869, 8.453], [9.2, 4.006, 4.874], [8.062, 5.96, 9.235], [3.137, 6.444, 0.828], [3.837, 6.986, 3.716], [1.748, 6.261, 8.243], [5.226, 0.095, 7.368], [8.991, 5.14, 1.803], [3.87, 7.8, 6.63], [4.084, 4.283, 2.799], [10.058, 1.005, 6.999], [4.333, 2.261, 4.957], [6.206, 5.499, 1.342], [2.084, 3.062, 0.757], [0.97, 9.473, 1.899], [7.724, 2.682, 0.26], [10.208, 7.105, 3.429], [7.988, 10.449, 8.924], [6.851, 2.537, 2.872], [3.53, 8.831, 9.343], [1.231, 4.569, 2.953], [10.433, 4.082, 9.767], [3.449, 9.956, 4.002], [5.994, 4.997, 6.387], [2.495, 0.527, 8.158]]}}, "structure_relaxed_by_dft": {"cubic_cell_side_angstrom": 10.658, "positions_angstrom": {"O": [[4.841, 5.877, 0.08], [8.362, 7.072, 2.599], [1.759, 6.687, 10.142], [4.157, 1.542, 8.279], [7.787, 2.527, 4.509], [7.476, 6.809, 0.188], [10.286, 8.062, 9.935], [7.903, 8.046, 5.281], [3.731, 2.216, 0.159], [3.69, 9.591, 7.489], [7.944, 5.497, 5.394], [6.761, 3.247, 6.803], [5.717, 1.075, 5.639], [0.838, 4.47, 8.17], [6.109, 8.113, 2.017], [3.023, 8.328, 4.869], [3.863, 6.938, 8.591], [2.835, 1.026, 4.734], [4.316, 4.086, 5.691], [10.182, 5.579, 0.386], [6.093, 2.675, 9.734], [1.865, 2.724, 2.839], [8.098, 9.351, 0.944], [0.251, 0.976, 4.067], [4.875, 2.548, 3.0], [1.084, 1.762, 7.597], [10.231, 0.047, 1.247], [8.496, 1.404, 9.575], [7.761, 1.25, 1.678], [4.698, 9.397, 0.037], [6.16, 5.746, 8.348], [4.805, 10.234, 2.594], [1.72, 9.807, 9.483], [4.044, 4.169, 8.92], [3.51, 7.975, 1.984], [0.444, 8.961, 3.86], [9.986, 10.206, 8.571], [10.28, 6.809, 5.416], [8.02, 0.965, 6.738], [10.093, 4.912, 3.371], [5.356, 5.789, 3.125], [1.753, 3.675, 5.818], [0.52, 2.574, 10.565], [0.951, 8.08, 7.621], [2.575, 6.142, 6.465], [9.918, 3.094, 6.443], [6.734, 9.479, 7.834], [7.392, 4.031, 1.682], [9.903, 10.036, 5.876], [2.615, 4.757, 1.526], [8.508, 4.136, 9.524], [2.716, 5.341, 4.038], [5.493, 6.905, 5.902], [8.51, 6.985, 7.596], [0.587, 7.561, 1.717], [2.238, 0.184, 2.395], [8.789, 10.203, 3.411]], "Si": [[10.159, 10.205, 4.304], [0.417, 9.01, 8.838], [4.732, 5.656, 9.143], [1.747, 1.293, 3.52], [7.594, 7.873, 1.384], [7.081, 1.969, 5.858], [4.771, 8.953, 1.566], [2.868, 4.831, 5.586], [0.759, 3.292, 7.049], [8.764, 6.813, 5.995], [8.709, 10.619, 1.817], [4.525, 2.644, 9.432], [0.346, 6.953, 0.235]], "Zn": [[6.692, 6.791, 4.187], [10.363, 0.954, 10.144], [4.17, 1.173, 1.707], [7.956, 9.712, 6.193], [1.186, 8.01, 5.664], [6.511, 7.584, 7.471], [7.663, 2.846, 8.411], [9.169, 3.981, 4.863], [8.072, 5.944, 9.209], [3.126, 6.448, 0.829], [3.827, 6.975, 3.703], [1.753, 6.236, 8.223], [5.221, 0.106, 7.349], [8.956, 5.106, 1.813], [3.865, 7.789, 6.611], [4.067, 4.277, 2.784], [10.011, 0.989, 7.006], [4.311, 2.262, 4.951], [6.191, 5.487, 1.326], [2.074, 3.065, 0.748], [1.011, 9.443, 1.882], [7.694, 2.675, 0.252], [10.187, 7.086, 3.42], [7.954, 10.368, 8.996], [6.817, 2.52, 2.863], [3.53, 8.819, 9.326], [1.22, 4.572, 2.935], [10.4, 4.067, 9.74], [3.472, 9.946, 4.02], [6.001, 4.987, 6.363], [2.486, 0.511, 8.114]]}}, "run_times": ["melt and quench on the learned potential PET-MAD-S 1.6 (with VASP's single points, to correct its pressure), 6 runs (101 to 103 atoms): 2,449 to 3,137 s each on 16 vCPUs (AMD EPYC, Intel Xeon).", "r²SCAN+rVV10 relaxation in VASP, 6 runs (101 to 103 atoms): 997 to 2,183 s each on 16 vCPUs (AMD EPYC).", "r²SCAN response to a field in VASP, 4 runs (101 to 103 atoms): 1,004 to 3,305 s each on 16 vCPUs (AMD EPYC, Intel Xeon).", "r²SCAN+rVV10 force constants in VASP, 4 runs (101 to 103 atoms): 1,480 to 1,809 s each on 16 vCPUs (AMD EPYC).", "r²SCAN+rVV10 elastic constants in VASP, 6 runs (101 to 103 atoms): 1,892 to 3,155 s each on 16 vCPUs (AMD EPYC, Intel Xeon).", "HSE06 levels in VASP, 4 runs (101 to 103 atoms): 186 to 392 s each on 16 vCPUs (AMD EPYC, Intel Xeon).", "r²SCAN optical spectrum in VASP, 4 runs (101 to 103 atoms): 1,092 to 2,628 s each on 16 vCPUs (AMD EPYC, Intel Xeon)."]}